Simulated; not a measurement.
{"material": "amorphous Si₅₄K₃₀B₈Na₈ oxide", "nominal_atomic_percent": {"B": 3.35, "K": 12.55, "Na": 3.35, "O": 58.16, "Si": 22.59}, "how_its_cells_were_made": "The learned potential PET-MAD-S 1.6 cooled 6 melts of about 99 atoms (starting temperature 3800 to 4500 K) at 100 to 120 K/ps, with its pressure corrected to DFT's, to 45% of their starting temperature, and then to 300 K in a few ps. VASP, in r²SCAN+rVV10 without spin, then relaxed each glass's atoms and volume at 0 K. Springs kept the hot anions from pairing. So fast a quench leaves more disorder than a real glass has, and the composition may really crystallise or unmix.", "caution": "Some of these results are doubtful; see the notes after them.", "cell": "Number 4 of 6. One cell's values scatter about the glass's.", "atoms_in_the_cell": {"B": 3, "K": 12, "Na": 3, "O": 56, "Si": 22}, "structure": {"method": "A learned potential's quench, last relaxed in r²SCAN+rVV10 by our DFT code.", "cubic_cell_side_angstrom": 11.843, "positions_angstrom": {"B": [[2.6, 4.33, 6.44], [2.55, 11.18, 5.35], [0.48, 5.87, 2.21]], "K": [[8.84, 1.7, 1.63], [7.28, 6.02, 2.04], [3.73, 2.09, 3.75], [3.59, 4.94, 9.59], [10.85, 7.37, 8.62], [2.57, 1.19, 8.05], [5.11, 6.25, 5.57], [11.77, 1.86, 5.39], [10.58, 4.84, 11.5], [3.04, 8.28, 7.63], [9.01, 2.35, 9.79], [5.72, 1.72, 10.41]], "Na": [[5.39, 10.44, 6.35], [0.56, 2.38, 1.6], [1.84, 11.19, 2.18]], "O": [[5.96, 3.28, 5.86], [1.53, 7.45, 9.51], [10.15, 10.23, 8.02], [2.39, 1.21, 1.15], [5.59, 8.27, 0.31], [11.65, 11.34, 0.11], [1.79, 6.24, 2.41], [3.4, 2.79, 10.97], [10.83, 0.37, 9.64], [7.69, 10.84, 7.16], [10.54, 4.92, 4.3], [7.9, 0.47, 11.3], [8.08, 0.89, 5.34], [8.14, 9.11, 3.47], [9.47, 5.51, 6.66], [8.2, 8.46, 8.26], [1.32, 1.17, 10.53], [3.81, 10.15, 0.8], [9.5, 0.87, 7.53], [10.79, 2.5, 3.14], [2.28, 3.17, 6.06], [4.45, 9.53, 10.14], [5.75, 9.61, 2.61], [8.06, 4.3, 4.75], [11.65, 8.71, 11.08], [0.12, 4.58, 2.16], [7.85, 3.68, 7.7], [1.18, 8.81, 2.51], [9.26, 5.28, 9.3], [2.92, 5.49, 6.84], [6.83, 1.4, 7.64], [2.08, 7.71, 0.25], [3.65, 0.17, 10.8], [9.47, 10.09, 11.04], [7.43, 11.66, 3.09], [3.09, 10.6, 6.33], [10.94, 2.1, 11.66], [6.16, 7.55, 9.67], [9.29, 4.43, 1.91], [10.71, 8.51, 3.93], [5.69, 4.7, 3.6], [8.71, 6.84, 4.5], [2.05, 11.79, 4.36], [3.75, 8.01, 2.28], [5.23, 3.34, 8.43], [7.15, 6.14, 7.71], [5.47, 0.25, 4.87], [9.17, 9.04, 5.92], [10.63, 9.41, 1.51], [5.72, 8.32, 7.14], [6.77, 2.26, 3.57], [2.0, 9.91, 10.68], [0.26, 0.16, 7.28], [11.37, 6.87, 1.97], [7.8, 10.12, 1.07], [6.95, 9.94, 10.51]], "Si": [[8.79, 9.66, 7.36], [7.3, 10.16, 2.58], [8.46, 5.16, 7.95], [6.82, 0.78, 4.29], [5.83, 8.81, 10.62], [6.59, 3.69, 4.39], [2.22, 7.7, 1.85], [9.18, 8.38, 4.47], [10.86, 9.93, 11.81], [11.41, 8.42, 2.49], [4.76, 9.02, 1.5], [10.78, 11.78, 8.07], [10.49, 4.03, 2.87], [1.38, 8.38, 10.75], [6.75, 7.66, 8.12], [11.64, 0.86, 10.97], [3.46, 10.45, 11.05], [9.21, 5.37, 5.07], [8.03, 0.59, 6.92], [6.36, 3.0, 7.42], [2.69, 1.47, 11.45], [8.03, 10.76, 11.42]]}}, "density": {"method": "The volume that VASP's r²SCAN+rVV10 gave after the learned potential's quench.", "known_error": "It was 4% from the measured density (root mean square) in 45 oxide glasses and dense films.", "g_per_cm3": 2.08}, "thermal_conductivity": {"method": "Calculated by the harmonic theory of Allen and Feldman, in r²SCAN+rVV10 without spin, by our plane-wave PAW DFT code. That relaxed the cell's atoms again at its volume, to 0.003 eV/Å, and found its force constants by perturbation theory, at 500 eV and Γ. They were interpolated to 4×4×4 wavevectors, with the long-ranged forces of the Born charges. A mode's diffusivity sums its couplings to the others by the heat flux, and we gave that sum's delta function a Gaussian's standard deviation of 1.3 meV, which is four spacings of the lower half of the modes. The modes have Bose–Einstein statistics, and the structure is frozen at every temperature. Anharmonicity, the long free paths of sound waves, any electrons' heat and a film's interfaces are left out.", "known_error": "It usually reads low, and it failed its check on films. For about 55 bulk oxide glasses at room temperature, it gave a median 0.8 of the measured value, and 0.65 to 1.1 for eight in ten. About a quarter of those were measured as diffusivities, which we multiplied by our own heat capacities. For 19 oxide and nitride films the median was 0.8 too, but that range was 0.5 to 1.6, and it predicted the changes between one laboratory's films no better than assuming none. In–Zn and In–Ga–Zn oxides read 0.45 to 0.75, and no oxide of Hf or Zr could be checked. Other temperatures are nearly unchecked, and the cold values can be much lower still, as Si₃N₄'s was at 100 K.", "at_300_k_w_per_m_k": 0.568, "along_x_y_and_z_at_300_k_w_per_m_k": [0.597, 0.586, 0.52], "by_temperature_w_per_m_k": {"100 K": 0.33, "150 K": 0.423, "200 K": 0.486, "250 K": 0.533, "300 K": 0.568, "400 K": 0.617, "500 K": 0.648, "600 K": 0.669}}, "dielectric_response": {"method": "Perturbation theory in r²SCAN+rVV10 by our DFT code, on a shifted 2×2×2 mesh, with the ions' part from the harmonic modes at Γ. One soft mode can dominate that part in a cell.", "known_error": "These weren't themselves checked against measurements. In 356 oxide cells both constants were a median 2% above those of a method in VASP, whose static constant erred by about 25% against measured oxides. That one was 1.6 to 1.8 times too high for five of nine films with much La or Zr, and only 0.4 to 0.6 of the four highest measured constants, those of Nb₂O₅, SrTa₂O₆, LaLuO₃ and a bismuth borate.", "electronic_dielectric_constant": 2.07, "static_dielectric_constant": 5.3, "mean_born_charges_e": {"B": 1.56, "K": 1.14, "Na": 1.04, "O": -1.55, "Si": 2.97}}, "notes_on_the_results": {"caution": ["In this cell, as last relaxed in r²SCAN+rVV10 by our DFT code, boron has only two neighbours within 2 Å at 2 of 3 sites. The learned potential's fast quench often leaves such atoms, which a real glass needn't have. In r²SCAN+rVV10, cells with them typically have a harmonic mode at 1,800 to 2,100 cm⁻¹, which cells without them lack."]}, "run_times": ["r²SCAN+rVV10 relaxation, perturbation theory with a field and Allen–Feldman sums in our DFT code (96 atoms): 560 s on 16 vCPUs (AMD EPYC)."]}